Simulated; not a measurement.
{"fragment": "CH3NH2", "formula": "CH5N", "face": "Ru(0001)", "about": "Part of a network of reactions for the thermal atomic layer deposition of Ru on itself. The slab was cut from the crystal at rev-vdW-DF2's lattice (a = 2.711, c = 4.276 Å), and is 6.4 Å thick, with its lowest 50% of atoms held. In rev-vdW-DF2's tests of this slab with Cl, CO and an adatom, a finer k-mesh than the energies' moved an energy of adsorption by up to 0.01 eV (0.5%), a wider cell (where the site was the same) by 0.01 eV (0.6%), and more held layers by 0.07 eV (3.3%), where the percentages are of those energies' mean size.", "method": "Plane-wave PAW DFT. rev-vdW-DF2 made the structures and vibrations, from starts that learned potentials proposed, and r²SCAN+rVV10, optB88-vdW and RPBE are single points on those structures. optB88-vdW is close kin to rev-vdW-DF2, so their agreement shows little, and RPBE has no dispersion, so it binds large fragments too weakly. A star marks what is adsorbed. Each fragment is alone in its cell on a clean face, where a film that grows is crowded and rough. Energies are electronic, with no zero-point energy unless they say so. The slab is Ru64, with its lowest 32 atoms held, in a cell of 1.02 nm² by 22.5 Å, with a dipole correction. Its k-mesh is 2×2 shifted for structures and 3×3 shifted for energies, which are extrapolated from a Gaussian smearing of 0.2 eV. Each energy had a search for lower electronic states. rev-vdW-DF2's also tested for a magnet, and the other methods have spin only where it found one. Free molecules and solids were relaxed in rev-vdW-DF2 too, in cells and meshes of their own, and each method has one cutoff for them and the slab. Atoms count as bonded within 1.22 times the sum of their covalent radii plus 0.1 Å, and hollows of different stacking aren't told apart. Wavenumbers are with the slab held still, so by the reduced mass the stretch of a bond to one of its atoms is too low, by up to about half where that atom is much the lighter.", "search": "The learned potential PET-MAD relaxed 40 starts, which were made by docking it at random sites. It then tried 16 changes to the lowest. Another learned potential relaxed 96 more starts. DFT relaxed 2 of the proposed structures.", "known_errors": ["Against 9 binding energies of H, O and small molecules on Ru, Rh and Ir, derived from measurements, the mean absolute error was 0.33 eV (29% of the mean size) in rev-vdW-DF2, 0.49 (43%) in r²SCAN+rVV10, 0.33 (29%) in optB88-vdW and 0.29 (25%) in RPBE. In rev-vdW-DF2, all of them were too strong. RPBE's error is mostly that of NH₃ and two alkanes, which it binds too weakly or not at all. In rev-vdW-DF2, 7 differences between them of over 0.2 eV (0.61 on average) were 25% off, and 100% had the right sign. So rev-vdW-DF2 missed our pass mark (0.2 eV and 25%, with differences under 50% off and 85% right in sign). Trends between faces are barely tested. No measured case had a halogen, a precursor or a large ligand, or was on Mo or a compound.", "A random 75 early fragments were searched again, about three times as hard and from another seed. In rev-vdW-DF2 that found a state over 0.1 eV lower (3% of a mean formation energy) in 6 of them, by at most 0.8 eV. The larger ones among them had had about 50 to 65 starts on PET-MAD, where later ones have 112."], "adsorption_energy_eV": {"reaction": "CH3NH2(g) → CH3NH2*", "rev-vdW-DF2": -1.38, "r²SCAN+rVV10": -1.52, "optB88-vdW": -1.38, "RPBE": -0.63, "range": "0.89 eV, 73% of their mean size (0.14 eV without RPBE)", "signs": "agree"}, "formation_energy_eV": {"reaction": "CH4(g) + NH3(g) → CH3NH2* + H2(g)", "rev-vdW-DF2": -0.34, "r²SCAN+rVV10": -0.38, "optB88-vdW": -0.35, "RPBE": 0.53, "range": "0.91 eV, 228% of their mean size (0.04 eV without RPBE)", "signs": "differ, but only by RPBE's"}, "desorption": {"about": "Whole, by detailed balance with an ideal gas, assuming that every collision sticks with no barrier, on 15 sites a nm². It may react sooner. The adsorbate's atoms vibrate harmonically on a rigid slab, with imaginary modes and those under 50 cm⁻¹ raised to that, which understates the entropy of what is loosely bound.", "°C": [200, 300, 400], "rev-vdW-DF2_zero_point_change_on_adsorbing_eV": 0.08, "free_energy_of_adsorption_at_10_Pa_eV": {"rev-vdW-DF2": [-0.12, 0.12, 0.36], "r²SCAN+rVV10": [-0.27, -0.03, 0.21], "optB88-vdW": [-0.13, 0.12, 0.36], "RPBE": [0.62, 0.87, 1.11]}, "log10_rate_constant_per_s": {"rev-vdW-DF2": [2.8, 5.2, 6.8], "r²SCAN+rVV10": [1.3, 3.9, 5.7], "optB88-vdW": [2.8, 5.2, 6.8], "RPBE": [10.8, 11.7, 12.4], "range": [9.5, 7.8, 6.7], "range_without_RPBE": [1.5, 1.3, 1.1]}}, "in_rev-vdW-DF2": {"bonded": "N to 1 Ru", "bonds_to_the_slab_Å": {"N5–Ru(s)": [2.21]}, "own_bonds_Å": {"C1–H2": 1.1, "C1–H3": 1.1, "C1–H4": 1.1, "C1–N5": 1.48, "N5–H6": 1.03, "N5–H7": 1.03}, "bader_charge_e": 0.12, "bader_charges_e": {"C1": 0.3, "H2": 0.01, "H3": 0.03, "H4": 0.03, "N5": -0.98, "H6": 0.37, "H7": 0.37}, "work_function_eV": {"clean": 5.3, "with_it": 4.35}, "d_band_centre_of_the_bonded_atoms_when_clean_eV": -1.46, "largest_move_of_a_slab_atom_Å": 0.06, "wavenumbers_cm-1": "42 89 100 204 241 353 549 963 971 1001 1167 1283 1392 1428 1439 1567 2921 2997 3008 3314 3379", "structure_Å": "C1 0.00 0.00 3.07; H2 0.00 0.22 4.15; H3 -0.90 -0.57 2.81; H4 0.88 -0.61 2.81; N5 0.03 1.25 2.27; H6 -0.78 1.83 2.50; H7 0.86 1.80 2.50; Ru(s) 0.02 1.17 0.06"}, "run_times": ["a search for a fragment's poses with the learned potential PET-MAD (71 atoms): 96 s on 16 vCPUs (AMD EPYC).", "relaxations with a learned potential, and not DFT (71 atoms): 9 s on one shared H100.", "rev-vdW-DF2 relaxation of a slab, 3 runs (64 to 71 atoms): 29 to 97 s each on 16 vCPUs (AMD EPYC).", "rev-vdW-DF2 single point on a slab, with a search for lower electronic states, 3 runs (64 to 71 atoms): 16 to 310 s each on 16 vCPUs (AMD EPYC).", "r²SCAN+rVV10 single point on a slab, with a search for lower electronic states, 2 runs (64 to 71 atoms): 117 to 130 s each on 16 vCPUs (AMD EPYC).", "optB88-vdW single point on a slab, with a search for lower electronic states, 2 runs (64 to 71 atoms): 32 to 66 s each on 16 vCPUs (AMD EPYC).", "RPBE single point on a slab, with a search for lower electronic states, 2 runs (64 to 71 atoms): 24 to 34 s each on 16 vCPUs (AMD EPYC).", "rev-vdW-DF2 force constants of an adsorbate by finite differences in the DFT code, 2 runs (71 atoms): 200 to 405 s each on 16 vCPUs (AMD EPYC)."]}